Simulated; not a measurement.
{"formula": "Sr5Sn3F", "space_group": "I4/mcm", "property": "relaxed structure and formation energy", "method": {"name": "r²SCAN", "program": "dft", "known_error": "On alloys and other crystals with few anions or none in our tests, it missed measured formation enthalpies by 0.05 eV per atom and volumes by 1.5% on average. Its competing phases and elements may have used any of our builds. Put on one zero, their energies agreed within 0.13 meV per atom in nine of ten, but about one magnetic run in fifty ended in another state."}, "notes": ["A learned potential took the relaxation's first steps, and DFT finished it. No distortion of lower symmetry was looked for, except any that an order of spins or orbitals brings, so the crystal may be unstable against one.", "The values with spin–orbit coupling rest on a further run, with no atom moved and the spins started along c. All the others leave it out.", "The hull is built from a list of measured and predicted phases of these elements, in the same method. Most of those were relaxed by a learned potential and then loosely by DFT, which in a few left the potential's cell as it was.", "The states at the Fermi level are averaged over about 0.1 eV.", "A label such as Sr1 counts that element's sites, in the structure's order.", "The formation energy is relative to fcc Sr (ferromagnetic in r²SCAN, unlike the real metal; the moments lower that metal by about 8 meV per Sr atom), grey Sn and F₂ molecules.", "Our list of phases has no other structure of this formula, so none was compared."], "caution": "Some of these results are doubtful; see the notes after them.", "structure": {"cell": {"a": 8.583, "c": 16.093}, "sites": [["Sr", "4c", 0, 0, 0], ["Sr", "16l", 0.1614, 0.6614, 0.1524], ["Sn", "4a", 0, 0, 0.25], ["Sn", "8h", 0.3795, 0.8795, 0], ["F", "4b", 0, 0.5, 0.25]], "relaxed_in": "r²SCAN", "before_relaxation": {"source": "a guess, made by putting other elements into another crystal's structure, and relaxing or resizing it with learned potentials", "space_group": "I4/mcm", "cell": {"a": 8.632, "c": 15.951}, "sites": [["Sr", "4c", 0, 0, 0], ["Sr", "16l", 0.1609, 0.6609, 0.1508], ["Sn", "4a", 0, 0, 0.25], ["Sn", "8h", 0.3787, 0.8787, 0], ["F", "4b", 0, 0.5, 0.25]]}}, "values": {"formation_energy_eV_per_atom": -1.356, "energy_above_hull_meV_per_atom": 0, "cohesive_energy_eV_per_atom": 3.54, "band_gap_eV": 0.0, "states_at_fermi_level_per_eV_per_atom": 0.43, "unenhanced_sommerfeld_coefficient_mJ_per_K2_per_mol_of_atoms": 1.02, "density_g_per_cm3": 4.56, "volume_Å3_per_atom": 32.93, "magnetic_order": "ferromagnetic", "kind_of_order_is_decided_in_this_method": false, "net_moment_μB_per_formula_unit": 0.88, "formation_energy_with_spin_orbit_eV_per_atom": -1.359, "band_gap_with_spin_orbit_eV": 0.0, "states_at_fermi_level_with_spin_orbit_per_eV_per_atom": 0.46, "dimensions_of_bonding": 3, "is_polar": false, "nearest_neighbours_Å": {"Sr–F": 2.51, "Sn–Sn": 2.93, "Sr–Sn": 3.42}, "neighbours": {"Sr1": "6 Sn (4 at 3.42 and 2 at 4.02 Å) and 8 Sr at 4.05 Å", "Sr2": "1 F at 2.51 Å, 5 Sn (2 at 3.46, 2 at 3.58 and 1 at 3.61 Å) and 4 Sr (1 at 3.81, 1 at 3.92 and 2 at 4.05 Å)", "Sn1": "10 Sr (8 at 3.58 and 2 at 4.02 Å)", "Sn2": "1 Sn at 2.93 Å and 8 Sr (2 at 3.42, 4 at 3.46 and 2 at 3.61 Å)", "F": "4 Sr at 2.51 Å [FSr₄ tetrahedron, angles 103 to 113°]"}, "lowest_mixture_of_other_formulas": [{"formula": "Sr2Sn", "space_group": "Pnma", "share_of_atoms": 0.5, "formation_energy_eV_per_atom": -0.753, "structure_is_from": "the Materials Project"}, {"formula": "SrSn", "space_group": "Cmcm", "share_of_atoms": 0.333, "formation_energy_eV_per_atom": -0.795, "structure_is_from": "the Materials Project"}, {"formula": "SrF2", "space_group": "Fm-3m", "share_of_atoms": 0.167, "formation_energy_eV_per_atom": -4.24, "structure_is_from": "the Materials Project"}], "energy_above_that_mixture_meV_per_atom": -8}, "notes_on_the_results": {"notes": ["The relaxed crystal is itself among the listed phases, one built by analogy with a form of Sr₅Pb₃F.", "The magnetic order is undecided, since a rougher run with opposed spins, which are slight within the atomic spheres, ended near or below parallel spins and wasn't followed up. DFT often gives a metal weak moments that the real one lacks, so this one's may not be real."]}, "run_times": {"relaxation_and_ground_state": ["The learned potential PET-MAD, first guess at the structure, which DFT may not use (18 atoms): 8 s on 4 vCPUs (Intel Xeon).", "r²SCAN single point, 2 runs (18 atoms): 16 s (75 k-points, light settings) and 25 s (16 k-points, spin-polarised) on 4 vCPUs.", "r²SCAN single point, 11 runs: from 10 s (18 atoms, 4×4×4 k-mesh, spin-polarised, light settings) to 42 s (18 atoms, 75 k-points, spin-polarised, light settings) on 16 vCPUs, summing to 3.5 min.", "r²SCAN relaxation, 2 runs (18 atoms, 75 k-points, 5 steps): 15 s and 25 s (spin-polarised) on 16 vCPUs (AMD EPYC).", "r²SCAN single point with band energies, 3 runs (18 atoms, 147 k-points, spin-polarised): from 22 s (bands at 17 k-points) to 42 s (bands at 61 k-points) on 16 vCPUs (AMD EPYC), summing to 1.7 min.", "r²SCAN single point with density of states (18 atoms, 32 k-points, 256-point k-mesh for the density of states, spin-polarised): 34 s on 16 vCPUs (Intel Xeon).", "r²SCAN+SOC single point with density of states (18 atoms, 32 k-points, 256-point k-mesh for the density of states): 62 s on 16 vCPUs (AMD EPYC).", "Together these used 2.1 vCPU-hours."]}}